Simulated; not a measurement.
{"material": "amorphous SiO₂/largely crystalline HfO₂ with an oxide layer of 75% La and 25% Ba", "family": "dipole layers between amorphous silica and largely crystalline hafnia", "design": {"dopant": "La", "codopant": "Ba", "share": 25}, "added_cations_1e14_per_cm2": {"Ba": 1.81, "La": 5.44}, "method": "Learned potentials made this structure. NEP89 quenched the two films, and PET-MAD relaxed them, and then, with every mass set to 25 u, melted the middle of the stack at 5000 K, held it at 3200 K for 4.5 ps, cooled it to 1400 K in 9 ps and then to 100 K, and relaxed it. r²SCAN at 500 eV (PAW, Γ point, dipole correction) then relaxed it for up to 12 steps, towards 0.12 eV/Å. Atoms tagged 0 stayed where the potentials put them, and those tagged 2 moved as one body. The undoped stacks' and crystalline oxides' values were calculated beforehand in the DFT code, with the same PAW files. A threshold shift is the vacuum step of a blank, which is the same stack with a layer of HfO₂, less this stack's.", "check_against_measurements": "This method missed its check: for six elements, differences between mean shifts were 0.32 V off, where 0.25 was allowed and predicting no change gives 0.44. That supports a large change's direction, and not its size. The other quantities are unchecked. No measured shift was compared for Ba.", "limits": "There is no silicon channel, gate metal or fixed charge, and the layer was put at the interface by hand. The potentials have no explicit long-range electrostatics. PET-MAD's energies favour large dipoles more than r²SCAN's do, so it probably exaggerates differences between layers. The slab's free faces can set its gap. The melt's height is fixed by an assumed volume for each oxide, which the added thickness mostly repeats.", "note": "This is one small glass. Its step scatters from glass to glass by 0.6 to 1.2 V, depending on the layer, so only the mean of many is a prediction. A state's shares are as the DFT code divides it among the atoms, and another division would give other shares.", "zero_of_the_shifts": "The blank only adds HfO₂ to HfO₂, which should shift nothing, yet its vacuum step lies 0.26 ± 0.05 V from that of the stack with no layer, for an unknown cause. So the zero of these shifts is unsure by about that much, and those from the blank were mostly more negative than the measured ones.", "threshold_shift_of_all_cells_V": {"mean": -0.888, "standard_error": 0.074, "cells": 128, "mean_from_the_stack_with_no_layer": -0.624}, "r2SCAN": {"vacuum_step_hafnia_less_silica_eV": -1.372, "slab_gap_eV": 3.768, "highest_filled_state_shares": {"O": 0.92, "Si": 0.03, "Hf": 0.0, "La": 0.0, "Ba": 0.05}, "lowest_empty_state_shares": {"O": 0.47, "Si": 0.01, "Hf": 0.07, "La": 0.44, "Ba": 0.0}, "threshold_shift_V": -0.199, "largest_force_left_eV_per_angstrom": 0.201, "dopants": {"Ba": {"effective_coordination_number": 3.4, "oxygen_bond_angstrom": 2.572, "share_of_its_oxygens_on_Si": 0.88, "share_of_its_oxygens_on_Hf": 0.38}, "La": {"effective_coordination_number": 5.54, "oxygen_bond_angstrom": 2.438, "share_of_its_oxygens_on_Si": 0.4, "share_of_its_oxygens_on_Hf": 0.72}}, "Si_O_Si_bridges": 40, "oxygens_on_one_Si": 16, "O_O_bonds": 0}, "structure_from_the_learned_potentials": {"cell_angstrom": [10.5, 10.5, 30.0], "elements": "O Si Si O O Si Si O O Si O O O O O O Si Si O O O O O Si O O O O O Si O O Si Si Si O O O O O Si O Si O O Si O Si O O O O O O Si Si Si O Si O Si O O O O O Si Si Si O O O O O O O Hf O O Hf Hf O Hf O Hf O O Hf O O O Hf O O Hf O Hf O O Hf O O O O Hf O O O Hf Hf O O O Hf O Hf O Hf O O O Hf O Hf O Hf O O O Hf O O Hf O O Hf O Hf O O O Hf O O O La La Ba O O Ba La La O O O O La O O O La O", "tags": "0111011010010010000011001111000001011000110100110100011000110100110110001221211212112121121222211112112222122112222121112112211212111221221121221111111111111111111", "positions_angstrom": [[3.617, 1.126, 7.571], [10.171, 1.298, 15.954], [8.116, 1.262, 13.812], [7.988, 0.975, 10.319], [2.63, 7.328, 5.744], [6.639, 6.981, 12.617], [1.549, 1.278, 11.067], [6.095, 4.151, 5.981], [7.198, 5.495, 12.972], [1.507, 3.139, 6.367], [9.418, 0.23, 6.198], [1.631, 8.055, 10.082], [2.141, 4.634, 6.128], [0.182, 6.115, 6.19], [6.364, 3.03, 10.335], [10.441, 2.784, 6.035], [6.279, 2.517, 6.171], [1.749, 6.162, 6.52], [7.219, 9.412, 7.05], [8.988, 1.961, 8.121], [2.155, 7.847, 12.497], [9.475, 1.867, 14.574], [2.459, 2.173, 5.47], [8.832, 9.543, 7.151], [5.67, 1.01, 11.834], [4.162, 8.784, 10.937], [5.672, 7.257, 13.883], [2.121, 10.372, 11.66], [9.32, 8.074, 6.754], [2.61, 7.685, 8.84], [4.846, 8.746, 6.511], [6.202, 2.205, 7.77], [6.778, 5.261, 6.972], [2.934, 5.971, 15.777], [9.443, 6.507, 7.126], [0.133, 1.19, 10.237], [7.839, 2.323, 12.546], [1.699, 2.822, 7.962], [9.465, 6.393, 8.758], [7.808, 2.2, 5.72], [9.102, 8.844, 13.008], [5.87, 6.788, 11.169], [3.26, 8.761, 6.287], [10.238, 8.671, 11.855], [5.09, 1.649, 5.455], [9.194, 1.832, 6.496], [2.771, 1.688, 10.051], [3.07, 9.128, 12.103], [9.324, 9.931, 8.649], [7.809, 8.039, 12.383], [3.969, 6.852, 9.153], [2.619, 8.9, 7.765], [6.53, 4.688, 8.471], [1.626, 2.31, 12.296], [6.933, 1.766, 11.259], [3.077, 2.262, 8.598], [6.088, 8.315, 7.417], [6.265, 6.781, 6.927], [0.882, 7.557, 11.466], [2.086, 4.749, 15.154], [3.602, 1.123, 5.94], [3.873, 9.659, 13.395], [8.343, 5.433, 6.627], [1.749, 6.509, 8.128], [8.618, 10.392, 13.105], [9.548, 8.319, 14.457], [5.746, 3.326, 8.848], [9.28, 0.889, 9.354], [5.01, 7.679, 10.127], [5.972, 8.356, 9.05], [3.092, 10.142, 5.437], [4.138, 3.494, 8.698], [4.513, 9.898, 20.222], [0.36, 7.862, 22.539], [0.409, 9.613, 24.494], [9.476, 7.859, 18.241], [1.774, 9.611, 23.019], [3.933, 4.696, 19.718], [0.797, 0.098, 15.832], [7.023, 2.604, 23.038], [10.417, 7.779, 20.225], [5.612, 0.859, 22.549], [5.903, 0.904, 20.414], [6.95, 2.602, 20.963], [9.615, 4.355, 24.13], [1.493, 4.279, 18.985], [8.467, 9.609, 24.559], [10.368, 4.221, 20.311], [9.401, 6.029, 20.279], [8.135, 4.354, 22.751], [1.455, 7.895, 18.899], [7.023, 6.105, 23.037], [3.21, 9.609, 24.554], [8.469, 6.108, 24.559], [1.774, 2.61, 23.016], [4.507, 2.363, 20.438], [5.784, 7.987, 20.309], [9.08, 0.914, 17.035], [9.604, 2.382, 20.267], [7.026, 9.606, 23.033], [5.064, 3.44, 14.368], [1.618, 9.626, 20.918], [5.653, 2.604, 24.51], [5.608, 4.354, 22.551], [1.773, 6.111, 23.019], [2.889, 7.862, 22.735], [3.946, 7.569, 19.558], [8.138, 7.856, 22.746], [9.613, 7.857, 24.129], [2.936, 2.83, 19.425], [6.507, 6.108, 20.79], [5.609, 7.85, 22.551], [8.468, 2.604, 24.563], [9.615, 0.858, 24.128], [5.654, 6.103, 24.51], [2.614, 6.132, 19.294], [0.358, 4.36, 22.538], [2.84, 9.404, 19.333], [0.314, 6.075, 11.636], [6.508, 4.1, 18.559], [0.41, 2.61, 24.495], [2.489, 0.974, 16.749], [6.344, 0.91, 18.473], [4.356, 4.358, 24.132], [5.653, 9.607, 24.5], [5.952, 5.132, 14.611], [1.433, 6.156, 20.87], [2.892, 0.859, 22.733], [9.68, 9.742, 20.137], [4.357, 7.858, 24.132], [3.519, 2.55, 17.533], [9.661, 4.24, 18.31], [0.326, 0.875, 20.476], [2.888, 4.363, 22.735], [0.409, 6.108, 24.496], [0.691, 4.447, 17.019], [0.363, 0.864, 22.537], [4.358, 0.857, 24.13], [10.092, 5.783, 16.155], [1.571, 2.613, 20.932], [8.14, 0.857, 22.743], [5.816, 4.196, 20.369], [3.211, 2.61, 24.546], [3.211, 6.112, 24.551], [1.882, 0.904, 18.927], [4.505, 8.837, 15.367], [6.036, 2.478, 16.692], [0.306, 4.24, 13.399], [7.168, 4.581, 15.971], [3.099, 9.638, 17.322], [8.538, 5.21, 10.459], [8.107, 9.804, 18.391], [0.404, 8.036, 16.232], [4.535, 5.903, 15.898], [0.766, 2.488, 16.373], [2.597, 7.494, 15.302], [6.613, 7.94, 18.527], [8.034, 5.826, 17.937], [3.934, 0.84, 15.446], [6.969, 9.616, 20.838], [2.232, 5.925, 17.292], [4.045, 1.669, 13.239], [6.899, 1.132, 14.839]]}, "structure_after_r2SCAN": {"cell_angstrom": [10.5, 10.5, 30.0], "elements": "O Si Si O O Si Si O O Si O O O O O O Si Si O O O O O Si O O O O O Si O O Si Si Si O O O O O Si O Si O O Si O Si O O O O O O Si Si Si O Si O Si O O O O O Si Si Si O O O O O O O Hf O O Hf Hf O Hf O Hf O O Hf O O O Hf O O Hf O Hf O O Hf O O O O Hf O O O Hf Hf O O O Hf O Hf O Hf O O O Hf O Hf O Hf O O O Hf O O Hf O O Hf O Hf O O O Hf O O O La La Ba O O Ba La La O O O O La O O O La O", "tags": "0111011010010010000011001111000001011000110100110100011000110100110110001221211212112121121222211112112222122112222121112112211212111221221121221111111111111111111", "positions_angstrom": [[3.617, 1.126, 7.571], [10.446, 0.856, 15.69], [8.176, 1.123, 13.793], [7.947, 0.956, 10.297], [2.63, 7.328, 5.744], [6.669, 6.853, 12.524], [1.516, 1.292, 11.057], [6.095, 4.151, 5.981], [7.175, 5.334, 12.83], [1.507, 3.139, 6.367], [9.418, 0.23, 6.198], [1.612, 8.051, 10.06], [2.141, 4.634, 6.128], [0.182, 6.115, 6.19], [6.374, 3.021, 10.333], [10.441, 2.784, 6.035], [6.279, 2.517, 6.171], [1.749, 6.162, 6.52], [7.219, 9.412, 7.05], [8.988, 1.961, 8.121], [2.173, 7.816, 12.444], [9.634, 1.59, 14.471], [2.459, 2.173, 5.47], [8.832, 9.543, 7.151], [5.633, 1.031, 11.851], [4.13, 8.823, 10.856], [5.81, 7.182, 13.857], [2.087, 10.381, 11.648], [9.32, 8.074, 6.754], [2.61, 7.685, 8.84], [4.846, 8.746, 6.511], [6.202, 2.205, 7.77], [6.778, 5.261, 6.972], [2.834, 5.705, 15.67], [9.443, 6.507, 7.126], [0.094, 1.217, 10.238], [7.892, 2.213, 12.552], [1.699, 2.822, 7.962], [9.465, 6.393, 8.758], [7.808, 2.2, 5.72], [9.065, 8.698, 12.915], [5.772, 6.738, 11.157], [3.26, 8.761, 6.287], [10.263, 8.665, 11.822], [5.09, 1.649, 5.455], [9.194, 1.832, 6.496], [2.748, 1.681, 10.042], [3.037, 9.123, 12.029], [9.324, 9.931, 8.649], [7.875, 7.839, 12.18], [3.969, 6.852, 9.153], [2.619, 8.9, 7.765], [6.53, 4.688, 8.471], [1.582, 2.329, 12.277], [6.916, 1.744, 11.272], [3.077, 2.262, 8.598], [6.088, 8.315, 7.417], [6.265, 6.781, 6.927], [0.88, 7.529, 11.439], [2.053, 4.433, 15.055], [3.602, 1.123, 5.94], [3.872, 9.603, 13.319], [8.343, 5.433, 6.627], [1.749, 6.509, 8.128], [8.473, 10.2, 13.08], [9.475, 8.08, 14.336], [5.746, 3.326, 8.848], [9.252, 0.882, 9.355], [4.996, 7.686, 10.115], [5.972, 8.356, 9.05], [3.092, 10.142, 5.437], [4.138, 3.494, 8.698], [4.58, 9.625, 20.123], [0.392, 7.592, 22.479], [0.441, 9.343, 24.434], [9.492, 7.569, 18.228], [1.807, 9.341, 22.959], [3.923, 4.431, 19.735], [1.258, -0.061, 15.331], [7.056, 2.335, 22.978], [10.463, 7.488, 20.159], [5.645, 0.59, 22.489], [5.954, 0.649, 20.336], [6.98, 2.353, 20.904], [9.648, 4.086, 24.07], [1.485, 4.018, 18.939], [8.5, 9.339, 24.499], [10.381, 3.912, 20.254], [9.446, 5.736, 20.236], [8.167, 4.085, 22.691], [1.492, 7.621, 18.806], [7.056, 5.836, 22.977], [3.243, 9.34, 24.494], [8.502, 5.839, 24.499], [1.807, 2.34, 22.957], [4.542, 2.079, 20.348], [5.818, 7.734, 20.249], [9.587, -0.109, 16.652], [9.654, 2.052, 20.151], [7.059, 9.337, 22.973], [5.059, 3.314, 14.308], [1.684, 9.343, 20.859], [5.686, 2.335, 24.45], [5.64, 4.084, 22.491], [1.806, 5.842, 22.959], [2.922, 7.592, 22.675], [3.984, 7.284, 19.506], [8.17, 7.587, 22.686], [9.646, 7.588, 24.069], [2.955, 2.588, 19.386], [6.533, 5.844, 20.732], [5.642, 7.58, 22.491], [8.5, 2.334, 24.503], [9.648, 0.588, 24.068], [5.687, 5.833, 24.45], [2.637, 5.865, 19.216], [0.39, 4.09, 22.478], [2.896, 9.113, 19.265], [0.306, 6.052, 11.614], [6.485, 3.879, 18.501], [0.443, 2.341, 24.435], [2.61, 0.737, 16.709], [6.463, 0.697, 18.41], [4.389, 4.089, 24.072], [5.685, 9.337, 24.44], [5.955, 5.005, 14.505], [1.478, 5.914, 20.81], [2.924, 0.589, 22.673], [9.747, 9.466, 20.077], [4.389, 7.588, 24.072], [3.516, 2.384, 17.484], [9.662, 3.935, 18.255], [0.403, 0.58, 20.42], [2.92, 4.093, 22.675], [0.442, 5.839, 24.436], [0.696, 4.129, 16.976], [0.395, 0.595, 22.477], [4.39, 0.588, 24.07], [10.142, 5.527, 16.131], [1.59, 2.351, 20.88], [8.173, 0.587, 22.683], [5.821, 3.938, 20.318], [3.244, 2.34, 24.486], [3.243, 5.842, 24.491], [1.967, 0.623, 18.877], [4.333, 8.553, 15.235], [5.943, 2.336, 16.628], [0.147, 4.234, 13.404], [7.121, 4.488, 15.897], [3.167, 9.374, 17.261], [8.651, 5.024, 10.371], [8.153, 9.547, 18.344], [0.269, 7.919, 16.176], [4.442, 5.806, 15.651], [0.762, 2.106, 16.438], [2.367, 7.208, 15.247], [6.672, 7.704, 18.485], [8.061, 5.577, 17.91], [4.126, 0.684, 15.483], [7.015, 9.359, 20.779], [2.312, 5.547, 17.229], [3.941, 1.587, 13.246], [7.074, 1.126, 14.94]]}, "run_times": ["melt and quench of 2 cells with the learned potential PET-MAD, 64 runs (163 atoms): 2,052 to 6,384 s each on 4 vCPUs (AMD EPYC, Intel Xeon).", "r²SCAN relaxation, 128 runs (163 atoms): 150 to 1,364 s each on 16 vCPUs (AMD EPYC, Intel Xeon).", "HSE06 single point, 4 runs (163 atoms): 572 to 714 s each on 16 vCPUs (AMD EPYC)."]}